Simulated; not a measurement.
{"formula": "Li2(SH)(SeH)", "space_group": "Pm", "property": "band gap", "method": {"name": "HSE06, without phonons or spin–orbit coupling, but for the values that name the coupling", "program": "dft", "known_error": "In our tests on crystals other than halides to which it gave 4 to 6 eV, HSE06 missed 14 measured band gaps by 0.4 eV on average, nearly always too narrow, and 28 edges of absorption by as much, either way."}, "values": {"band_gap_eV": 4.15, "gap_type": "direct", "valence_top_at": "Γ", "conduction_bottom_at": "Γ", "least_direct_gap_eV": 4.15, "band_gap_with_spin_orbit_eV": 4.13}, "structure": {"cell": {"a": 3.978, "b": 6.238, "c": 4.124, "beta": 91.53}, "sites": [["Li", "2c", 0, 0.2576, 0], ["H", "1a", 0.3918, 0, 0.5275], ["H", "1b", 0.5144, 0.5, 0.3539], ["Se", "1a", 0.0237, 0, 0.5021], ["S", "1b", 0.5021, 0.5, 0.0278]], "relaxed_in": "r²SCAN", "starting_structure": "a calculated one from the Open Quantum Materials Database"}, "ground_state": {"method": "r²SCAN", "program": "dft", "energy_above_hull_meV_per_atom": 2, "band_gap_eV": 3.5, "magnetic_order": "none"}, "notes_on_the_results": {"notes": ["The gap with spin–orbit coupling is HSE06's, less the 0.02 eV that the coupling takes from the gap in r²SCAN on this structure."]}, "run_times": {"this_property": ["HSE06 single point with band energies (6 atoms, 60 k-points, bands at 4 k-points): 11 s on 16 vCPUs (Intel Xeon).", "r²SCAN+SOC single point with band energies (6 atoms, 90 k-points, with a search for the band edges over many further k-points): 6 s on 16 vCPUs (AMD EPYC).", "Together these used 4.5 vCPU-minutes.", "Of these, the runs added for a study of the band edges with spin–orbit coupling (methods run: r²SCAN+SOC) used 96 vCPU-seconds.", "A calculation may also rest on runs that weren't added for it."]}}